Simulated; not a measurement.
{"compound": "Ga(acac)3", "formula": "C15H21GaO6", "g_per_mol": 367.1, "ligands_with_charges_guessed_from_their_bond_lengths": {"acac": "CC(=O)C=C(C)[O-], bound by 2 O in the start"}, "crystal": "This packing is hypothetical. The start is the measured structure of Al(acac)3 (at 150 K, Chrzanowski et al., 2007, doi:10.1107/S0108270107005707; COD 2015833), with its Al replaced by Ga. A real crystal of the compound, if there is one, may pack or join in another way, which would probably make it less volatile. As it's used here, it's in P2_1/c and is made of molecules, with 4 C15H21GaO6 in a primitive cell.", "method": "Plane-wave PAW DFT in VASP 6.6.1, at 520 eV, without spin–orbit coupling. rev-vdW-DF2 relaxed the crystal, with its cell and in its starting symmetry unless a mode at Γ proved clearly unstable, and the free molecule. r²SCAN-D4, r²SCAN+rVV10 and, in all but the dearest crystals, PBE0-D4 are single points on those structures. The compound is taken to stay this crystal and to evaporate whole: melting, other crystal forms, the loss of a ligand and decomposition weren't calculated, so a value doesn't show that it can be sublimed. Each molecule is in a cube that keeps it over 9 Å from its images, with a dipole correction. The crystal's k-mesh is 2×2×1 for its energies, in a primitive cell of 7.4×13.7×16.1 Å, and repeats over at least 10.5 Å for its relaxation. PBE0's exact exchange is cut off at 7 Å in both phases. No larger or smaller molecule was tried in the vapour. Every method shares rev-vdW-DF2's harmonic vibrations. The crystal has no thermal expansion or disorder, which overstates the entropy of sublimation and the pressure. The gas is ideal, with one conformer and any mirror image. Above its melting point the real pressure is the liquid's, which is lower. The vibrations come from finite differences, of 0.007 Å in the gas and 0.015 Å in the crystal, in a cell of 344 atoms at one k-point, with Phonopy and no dipole–dipole correction. Imaginary modes count as real, and none as under 8 cm⁻¹. By our own approximation, each group that can turn has a weak further spring, so that its entropy tends to a free rotor's and doesn't grow without limit.", "known_errors": ["In a check against measurements, rev-vdW-DF2 met our marks for enthalpies and temperatures, but missed our mark for changes between like compounds. They're mostly halides, carbonyls, cyclopentadienyls and β-diketonates, with no amide or alkoxide. Some vibrations, single points and gases' shapes were redone after its first scores.", "On 69 measured crystals the enthalpy's mean error was 13% in rev-vdW-DF2, 13% in r²SCAN-D4, 19% in r²SCAN+rVV10 and 11% in PBE0-D4, with biases of +8%, +3%, +17% and +3%. Part of that is the measurements', as two of one compound differ by 13% on average, in the 39 that have several. In rev-vdW-DF2 the change between 92 like pairs was off by 14 kJ/mol (81% of its mean size), with the right sign in 40 of the 53 changes of 10 kJ/mol or more.", "On 29, the kelvins at which a measured pressure is reached were off by 8%, 12%, 8% and 12%, in that order of methods, and the pressures by a mean 1.0, 1.6, 1.0 and 1.7 powers of ten. For the 16 metal-organics, hypothetical packings included, log10 of the calculated pressure over the measured one averaged +1.2, +1.9, +0.1 and +2.4, and 9 M(acac)3's entropies of sublimation were 12 to 20% too high, which r²SCAN+rVV10's high enthalpies offset.", "Hypothetical packings were off by 24% in 25 enthalpies and 15% in 6 temperatures, in rev-vdW-DF2. The worst temperature, ZrBr4's, was off by -44%.", "A second DFT program, our DFT code, repeated 44 early crystals' static energies on the same structures. It differed by a mean 1.5% in r²SCAN+rVV10, but was always lower in rev-vdW-DF2: by 4 to 7% for compounds with carbon, and by up to 18% for halides.", "In small crystals, 680 eV (six tested) or finer grids (five) moved the static energies by 0.6% at most. Another 3 Å on the least vacuum and the mesh's least repeat (eleven) moved them by up to 0.3%, or 2% in SbI3. A larger cell for the vibrations moved six crystals' entropies by up to 1.6%, and their lowest optical modes by up to 7%, but in 39 whose first cell had forces of over 0.04 eV/Å it moved the entropy by up to 6%, and in 17 of those a low mode by 10 to 58%. ", "For a random 30 early molecules of over 35 atoms, a longer search of the gas's shapes, from another seed, gained at most 0.6 kJ/mol (0.3% of the static energy). "], "spin": {"net_unpaired_electrons": "0", "about": "No other spin of the crystal's own molecule was calculated."}, "sublimation": [{"change": "Ga(acac)3, crystal → Ga(acac)3, gas", "static_energy_kJ_per_mol": {"rev-vdW-DF2": 143.0, "r²SCAN-D4": 135.7, "r²SCAN+rVV10": 150.7, "PBE0-D4": 131.8, "range": "18.9 kJ/mol, 13% of their mean size"}, "enthalpy_at_298_K_kJ_per_mol": {"rev-vdW-DF2": 138.2, "r²SCAN-D4": 130.9, "r²SCAN+rVV10": 145.8, "PBE0-D4": 127.0, "range": "18.8 kJ/mol, 14% of their mean size"}, "entropy_at_298_K_and_1_bar_J_per_mol_K": 298, "zero_point_change_kJ_per_mol": -6.2}], "vapour_pressure_over_the_crystal": {"°C": [25, 75, 125, 175], "log10_Pa": {"r²SCAN-D4": [0.9, 3.3, 5.2], "r²SCAN+rVV10": [-5.0, -1.3, 1.4, 3.5], "PBE0-D4": [-1.7, 1.5, 3.8, 5.7]}, "K_at_which_it_is_133_Pa_(1_Torr)": {"rev-vdW-DF2": 393, "r²SCAN-D4": 372, "r²SCAN+rVV10": 415, "PBE0-D4": 360, "range": "55 K, 14% of their mean size"}}, "parts_of_the_first_static_energy_kJ_per_mol": {"parting_the_rigid_molecules_in_rev-vdW-DF2": 151.7, "their_relaxing_in_the_gas_in_rev-vdW-DF2": -8.7, "the_D4_term_of_r²SCAN-D4": 81.7, "the_D4_term_of_PBE0-D4": 139.5}, "in_rev-vdW-DF2": {"mean_bonds_Å": {"relaxed_crystal": {"Ga–O": 1.981}, "gas": {"Ga–O": 1.979}}, "crystal": {"density_g_per_cm3": 1.515, "short_contacts_between_molecules_Å": {"O···H": 2.29, "H···H": 2.15, "C···H": 2.78, "Ga···C": 4.32}, "lowest_optical_modes_at_Γ_cm-1": "19i 13i 18 21 23 24 27 36 37 43 44 48", "space_group": "P2_1/c", "hall_symbol": "-P 2ybc", "cell_Å_and_degrees": [13.67, 7.422, 16.093, 90.0, 99.614, 90.0], "fractional_sites": "Ga 0.2358 0.7743 0.9683; O 0.2584 0.0185 0.0178; O 0.3706 0.6940 0.0217; O 0.2944 0.8549 0.8696; O 0.2099 0.5286 0.9215; O 0.1048 0.8554 0.9104; O 0.1823 0.6930 0.0686; C 0.4284 0.9791 0.0799; C 0.2753 0.5750 0.7944; C 0.0109 0.7395 0.0120; C 0.3402 0.0782 0.0611; C 0.4399 0.7967 0.0598; C 0.3063 0.7554 0.8065; C 0.2309 0.4712 0.8507; C 0.0216 0.8232 0.9356; C 0.0892 0.6829 0.0741; C 0.3357 0.2677 0.0932; C 0.5386 0.7076 0.0873; C 0.3583 0.8423 0.7415; C 0.2041 0.2776 0.8311; C 0.9301 0.8780 0.8758; C 0.0672 0.6105 0.1565; H 0.4938 0.0489 0.1128; H 0.2897 0.5097 0.7367; H 0.9355 0.7211 0.0246; H 0.2992 0.3575 0.0429; H 0.4095 0.3207 0.1193; H 0.2893 0.2696 0.1432; H 0.5352 0.6233 0.1434; H 0.5982 0.8071 0.1036; H 0.5562 0.6157 0.0381; H 0.3805 0.9805 0.7607; H 0.3093 0.8441 0.6796; H 0.4245 0.7632 0.7339; H 0.2238 0.1940 0.8879; H 0.2403 0.2237 0.7802; H 0.1231 0.2654 0.8119; H 0.9488 0.9813 0.8321; H 0.8714 0.9259 0.9094; H 0.9013 0.7596 0.8382; H 0.1276 0.5216 0.1857; H 0.9958 0.5387 0.1479; H 0.0639 0.7229 0.2010"}, "gas": {"Ga(acac)3": {"search": "The learned potential OrbMol-v2 relaxed 16 shaken starts, with any groups turned, and no other isomer tried. DFT relaxed the shape that it has in the crystal's start, and the potential's lowest. They ended within 0.3 kJ/mol.", "ligand_atoms_at_bonding_distance": "Ga has 6 O", "symmetry_within_0.3_Å": {"symmetry_number": 6, "is_chiral": true}, "lowest_modes_cm-1": "6 7 11 45 45 47 75 75 75 85 85 87", "structure_Å": "Ga -0.005 0.024 0.016; O -0.923 -1.050 1.401; O -0.971 -0.899 -1.446; O 1.411 -1.359 -0.049; O 0.908 1.127 -1.350; O 1.004 0.936 1.450; O -1.453 1.367 0.074; C -2.183 -2.442 -0.080; C 2.729 -0.362 -1.776; C -0.532 2.732 1.808; C -1.751 -2.008 1.185; C -1.787 -1.881 -1.305; C 2.420 -1.366 -0.844; C 1.984 0.812 -1.976; C 0.648 2.012 2.055; C -1.505 2.386 0.856; C -2.271 -2.687 2.425; C -2.337 -2.436 -2.594; C 3.313 -2.574 -0.722; C 2.439 1.821 -2.998; C 1.613 2.495 3.106; C -2.732 3.245 0.694; H -2.887 -3.272 -0.112; H 3.622 -0.499 -2.385; H -0.707 3.628 2.402; H -2.988 -3.485 2.200; H -2.748 -1.937 3.075; H -1.422 -3.105 2.988; H -3.028 -3.272 -2.432; H -1.501 -2.769 -3.229; H -2.854 -1.632 -3.140; H 4.161 -2.542 -1.417; H 2.719 -3.482 -0.909; H 3.687 -2.642 0.311; H 1.646 1.953 -3.750; H 3.370 1.525 -3.497; H 2.580 2.796 -2.506; H 1.741 1.708 3.866; H 1.279 3.421 3.591; H 2.599 2.658 2.644; H -2.778 3.614 -0.342; H -2.744 4.097 1.385; H -3.629 2.628 0.856"}}}, "doubts": ["Some of these results are doubtful; see the notes after them."], "notes_on_the_results": {"doubts": ["Free Ga(acac)3 has 3 modes under 15 cm⁻¹ in size. Unless it's only a group's turning, such a mode swings too far in the harmonic model, and each may overstate the pressure two to four times."]}, "run_times": ["r²SCAN single point on a molecule, to choose its spin, in VASP (43 atoms): 186 s on 16 vCPUs (AMD EPYC).", "rev-vdW-DF2 relaxation of a crystal and its cell in VASP (172 atoms): 1,899 s on 16 vCPUs (Intel Xeon).", "rev-vdW-DF2 force constants of a crystal by finite differences in VASP, 26 runs (344 atoms): 2,278 to 5,664 s each on 32 vCPUs (AMD EPYC, Intel Xeon).", "phonons and free energies from the force constants, in Phonopy (172 atoms): 7 s on 4 vCPUs (AMD EPYC).", "single points on a crystal, up to r²SCAN+rVV10, in VASP (172 atoms): 671 s on 16 vCPUs (Intel Xeon).", "single points on a crystal, up to PBE0, in VASP (172 atoms): 4,833 s on 16 vCPUs (Intel Xeon).", "rev-vdW-DF2 single point on a molecule in its crystal's shape, in VASP (43 atoms): 144 s on 16 vCPUs (AMD EPYC).", "a search of a molecule's shapes, with the learned potential OrbMol-v2 (43 atoms): 72 s on 8 vCPUs (AMD EPYC).", "rev-vdW-DF2 relaxation of a molecule in VASP, 2 runs (43 atoms): 1,342 to 1,841 s each on 16 vCPUs (AMD EPYC, Intel Xeon).", "rev-vdW-DF2 force constants of a molecule by finite differences in VASP, 4 runs (43 atoms): 2,331 to 2,732 s each on 16 vCPUs (AMD EPYC, Intel Xeon).", "single points on a molecule, up to r²SCAN+rVV10, in VASP (43 atoms): 667 s on 16 vCPUs (AMD EPYC).", "single points on a molecule, up to PBE0, in VASP (43 atoms): 444 s on 16 vCPUs (Intel Xeon)."]}